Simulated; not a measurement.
{"formula": "FeBO3", "space_group": "Pnma", "property": "band gap and magnetic moments under pressure", "method": {"name": "r²SCAN+U (U = 2.5 eV on Fe), from cells of slightly less and more volume with the shape and atoms relaxed, at 0 K", "program": "dft", "known_error": "In our tests of r²SCAN on nine mostly stiff crystals without moments, the gap's dE/d ln V was on average 1.0 eV from the measured one and its dE/dP 7 meV per GPa, though a soft crystal's error per GPa can be many times that, and those tests say nothing of a magnet's slopes."}, "notes": ["The remaining notes are on the crystal's structure and ground state.", "In our tests on oxides, the gap in r²SCAN with a U missed measured ones by 0.5 eV on average, and was about as often too wide as too narrow.", "r²SCAN+U can choose the wrong magnetic order, or give one to a crystal that really has none."], "values": {"gap_slope_with_pressure_meV_per_GPa": 13.7, "gap_slope_with_log_volume_eV": -2.51, "least_direct_gap_slope_with_log_volume_eV": -2.51, "log_moment_slope_with_log_volume": 0.09, "hydrostatic_bulk_modulus_GPa": 183}, "measured": ["Measured on FeBO3 (rhombohedral calcite-type, low-pressure high-spin, R-3c): bulk modulus 200.1 GPa (single crystal, 298 K, single-crystal XRD)."], "structure": {"cell": {"a": 5.654, "b": 7.479, "c": 4.39}, "sites": [["Fe", "4a", 0, 0, 0], ["B", "4c", 0.1303, 0.25, 0.4954], ["O", "4c", 0.0373, 0.25, 0.2081], ["O", "8d", 0.1854, 0.0926, 0.6444]], "relaxed_in": "r²SCAN+U (U = 2.5 eV on Fe)", "starting_structure": "a calculated one from the Open Quantum Materials Database"}, "ground_state": {"method": "r²SCAN+U", "program": "dft", "energy_above_hull_meV_per_atom": 38, "band_gap_eV": 2.52, "magnetic_order": "antiferromagnetic"}, "notes_on_the_results": {"notes": ["With 2% less and more volume (steps of 0.02 in ln V), and the shape and atoms relaxed, in the same magnetic order, the pressure changes by +3.82 and −3.50 GPa, which is a bulk modulus of 183 GPa. Each 1% of volume changes a by 0.47%, b by 0.29% and c by 0.24%.", "The r²SCAN+U gap changes by +46 meV when squeezed and by −54 meV when stretched, so dE/d ln V is −2.51 eV and dE/dP is 13.7 meV per GPa.", "The gap stays direct, so the least direct gap has nearly the same slope.", "The integral of the spin density's size, which is 0.90 μB per atom, changes by −0.19% when squeezed and by +0.18% when stretched, so d ln m/d ln V is 0.09.", "The remaining notes are on the crystal's structure and ground state.", "The crystal lies 38 meV per atom above another structure of this formula, a measured one (COD 1511131) in space group R-3c."]}, "run_times": {"this_property": ["r²SCAN+U relaxation in a fixed cell, 6 runs (20 atoms, 210 k-points, spin-polarised): from 18 s (2 steps) to 45 s (6 steps) on 16 vCPUs (AMD EPYC), summing to 3.0 min.", "r²SCAN+U single point with band energies, 3 runs (20 atoms, 210 k-points, bands at 56 k-points, spin-polarised): 18 to 22 s each on 16 vCPUs (AMD EPYC), summing to 58 s.", "Together these used 64 vCPU-minutes."]}}